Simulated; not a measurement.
{"formula": "Li3SmSb2", "space_group": "P-3m1", "property": "Mössbauer parameters", "of": {"nucleus": "121Sb"}, "method": {"name": "r²SCAN", "program": "our DFT code", "known_error": "In our tests its isomer shifts missed 16 measured ones by 0.5 mm/s on average, and its quadrupole couplings missed 83 measured ones of various elements, three of them Sb's, by 10% in the median."}, "notes": ["The parameters are for atoms at rest. Velocities are for the γ ray of 37.13 keV. The coupling is eQVzz, for the ground level's tabulated quadrupole moment Q of −543 mb (Stone, IAEA, INDC(NDS)-0833, 2021).", "The isomer shift is against InSb, from the density at the nucleus by a straight line that is fitted to the measured shifts of 16 sites. In our tests that line put InSb itself at +0.47 mm/s, and not at zero. How well it ranks similar crystals hasn't been tested. Any hyperfine field from the 4f moments of Sm is left out.", "Spin–orbit coupling is left out, which can move the gradients at and beside Sb. In our tests it moved some heavy elements' by next to nothing, and Bi's in Bi₂Se₃ by over half.", "The remaining notes are on the crystal's structure and ground state.", "Sm is calculated as trivalent, with its 4f electrons held in the core, so their moment and levels are left out. Its PAW file is pslibrary's, regenerated with an added f projector that was set by agreement with VASP.", "The ground state's values with spin–orbit coupling are our DFT code's without it, plus the changes that VASP finds in r²SCAN, since our DFT code can't add it with our PAW files that hold 4f electrons in the core."], "caution": "The crystal's structure or ground state is in some doubt; see the notes after the results.", "structure": {"cell": {"a": 4.567, "c": 7.279}, "sites": [["Li", "1a", 0, 0, 0], ["Li", "2d", "1/3", "2/3", 0.1463], ["Sm", "1b", 0, 0, 0.5], ["Sb", "2d", "1/3", "2/3", 0.7526]], "relaxed_in": "r²SCAN", "starting_structure": "a calculated one from the Materials Project"}, "values": {"sites": {"Sb": {"isomer_shift_mm_per_s": 1.65, "quadrupole_coupling_mm_per_s": -0.4, "Vzz_1e21_V_per_m2": 0.91, "asymmetry": 0, "Vzz_axis": "along c (towards a neighbouring Li)"}}}, "ground_state": {"method": "r²SCAN", "program": "our DFT code", "energy_above_hull_meV_per_atom": 0, "magnetic_order_without_4f_moments": "none"}, "notes_on_the_results": {"notes": ["By Löwdin's projections, Sb's valence shell holds 1.59 s and 4.44 p electrons, of which the p orbital along the axis of Vzz holds 1.48 electrons, and the two across it 1.48 each on average. These counts move charge from anions to cations, so they compare only between sites with like neighbours, and to about 0.03 electron. In our tests an imbalance of under 0.2 electron followed the gradient poorly. In a few test crystals an s electron was worth about −19 mm/s of shift, and a p electron +1.", "The remaining notes are on the crystal's structure and ground state.", "The ground state's bands, in r²SCAN, touch or overlap only slightly, and that functional can close a real gap."]}, "run_times": {"this_property": ["Our DFT code, r²SCAN single point with electric field gradients (6 atoms, 3,564 k-points): 9 s on 16 vCPUs (AMD EPYC).", "Our DFT code, r²SCAN single point with electric field gradients (6 atoms, 1,728 k-points): 14 s on 4 vCPUs (AMD EPYC).", "Our DFT code, r²SCAN single point (6 atoms, 847 k-points): 8 s on 4 vCPUs (AMD EPYC).", "Together these used 3.9 vCPU-minutes."]}}